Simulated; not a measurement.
{"formula": "CuSCN", "space_group": "Pbca", "property": "the band gap in LAK, TASK, mTASK or HLE17, semilocal stand-ins for a hybrid", "method": {"name": "a meta-GGA made for gaps, starting from the crystal as relaxed in r²SCAN", "program": "VASP 6.6.1", "settings": {"functional": "LAK"}, "run_in": "LAK", "in_general": "Each meta-GGA is self-consistent on the ground state's structure and magnetic order, without spin–orbit coupling. Against measured gaps, our mean signed errors for s–p semiconductors and for insulators over 4.5 eV were: TASK +0.1 and −0.5 eV, mTASK +0.4 and +0.5, LAK −0.2 and −2.4, HLE17 −0.3 and −1.7, and r²SCAN −0.6 and −2.5. All were low for oxides with empty d shells, and TASK averaged −0.7 in oxides and fluorides. VASP gives the levels, and our own scripts find the band edges. Any check in GPAW calls Libxc through a wrapper of our own for LAK and HLE17, and makes some of its PAW files afresh."}, "structure": {"cell": {"a": 6.581, "b": 10.969, "c": 7.146}, "sites": [["Cu", "8c", 0.1411, 0.1858, 0.1534], ["C", "8c", 0.1379, 0.5755, 0.7956], ["N", "8c", 0.1186, 0.0221, 0.2336], ["S", "8c", 0.1698, 0.7149, 0.8814]], "relaxed_in": "r²SCAN", "starting_structure": "a calculated one from the Materials Project"}, "values": {"band_gap_in_LAK_in_eV": 2.67, "excess_of_the_least_direct_gap_over_the_band_gap_in_LAK_in_eV": 0.08}, "notes_on_the_results": {"notes": ["Band gap in LAK, by VASP, on the structure that r²SCAN gave: 2.67 eV, indirect, from Γ to a point near k = (0, 0.5, 0.41). The least direct gap is 2.75 eV, at Γ. Here k is in the reciprocal axes of the conventional cell.", "Band gap in r²SCAN itself, by our DFT code in the ground state: 2.59 eV, indirect, from Γ to a point near k = (0, 0.5, 0.41)."]}, "run_times": {"this_calculation": ["VASP, LAK ground state and band-edge search (32 atoms, 24 k-points): 41 min on 16 vCPUs (AMD EPYC)."]}}